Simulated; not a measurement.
{"formula": "CdSe", "space_group": "P6_3mc", "property": "point defect", "of": {"defect": "Hf on Cd's site"}, "method": {"name": "r²SCAN+rVV10 supercell at one k-point, searched from several starting structures in PBEsol, corrected for its size, and set against HSE06's band edges, with the energies of the states that are stable or nearly so from a larger supercell of 96 atoms", "program": "VASP 6.6.1, with our DFT code for the band edges and the permittivity, and pydefect 0.10.1 for the correction", "known_error": "Twenty-nine levels of Ti to Cu, nearly all in tetrahedral semiconductors, were 0.2 eV from measured ones on average, but both in gaps of over 3.5 eV were 0.8 too high; formation energies were 0.5 eV off for Schottky and Frenkel pairs, nearly all in halides, and a like calculation of neutral oxygen vacancies was 0.8 eV off; those tests had no larger supercell and no 4d or 5d guest."}, "notes": ["Charges from +2 to 0 were calculated, in a supercell of 48 atoms whose images lie 11.1 Å apart. There, at one mean-value k-point, away from Γ, VASP relaxed eleven defect structures with PBEsol, and then, with r²SCAN+rVV10, the best at each charge that the defect held. A relaxation stops, often at its first step in the second functional, once it is predicted to gain under 4 meV more in the first or 8 meV in the second, and that gain is counted. One that runs out of steps may have up to 50 meV left. The size correction (after Kumagai and Oba) uses a static permittivity of 9.4 to 9.9 by axis.", "Each charge's spin was chosen at a k-point that splits degenerate levels, and in PBEsol unless another came close there, so a higher one may be the true one. Only the nearest neighbours are listed, so longer bonds may be left out.", "Spin–orbit coupling is left out, though it is strong in the 5d shell of Hf, so any level or spin that involves that shell is less sure."], "caution": "Some of these results are doubtful; see the notes after them.", "values": {"host_band_gap_eV": 1.58, "stable_charges": [2, 1, 0], "further_charges_may_be_stable": true, "transition_levels": [{"charges": "+2/+1", "above_valence_band_eV": 1.52, "below_conduction_band_eV": 0.07, "kind": "shallow donor"}, {"charges": "+1/0", "above_valence_band_eV": 1.57, "below_conduction_band_eV": 0.02, "kind": "shallow donor"}], "formation_energy_with_fermi_level_at_valence_band_top_eV": {"+2": -1.22, "+1": 0.29, "0": 1.86}, "formation_energy_with_fermi_level_in_mid_gap_eV": 0.36, "growth_for_these_energies": {"favours_the_defect": "most", "chemical_potentials_from_elements_at_0_K_eV": {"Hf": -1.73, "Cd": 0.0}, "in_equilibrium_with": ["elemental Cd", "solid HfSe₂ from the Materials Project"]}}, "structure": {"cell": {"a": 4.317, "c": 7.042}, "sites": [["Cd", "2b", "1/3", "2/3", 0], ["Se", "2b", "1/3", "2/3", 0.3757]], "relaxed_in": "r²SCAN+rVV10", "starting_structure": "a measured one from the Crystallography Open Database"}, "ground_state": {"method": "r²SCAN+rVV10", "program": "our DFT code", "energy_above_hull_meV_per_atom": 0, "magnetic_order": "none"}, "notes_on_the_results": {"notes": ["Aligned by the mean electrostatic potential, HSE06's valence-band top lies 0.27 eV below r²SCAN+rVV10's, and its conduction-band bottom 0.24 eV above r²SCAN+rVV10's, whose gap is 1.07 eV with the supercell's settings. Unless it is said below, a deep level stays put while those edges move, so its depth changes by that edge's shift.", "With r²SCAN+rVV10, VASP also relaxed the states that are stable or nearly so in a larger supercell, of 96 atoms whose images lie 14.1 Å apart, and corrected them likewise. That changed their energies by +0.01 eV at +2. The results include those changes, while the structures and any other state's energy are the first cell's. Counting from the valence-band top, the first cell alone gave (+2/+1) shallow, about 0.067 eV from the conduction-band bottom by a hydrogen-like model; (+1/0) shallow, about 0.017 eV from the conduction-band bottom by a hydrogen-like model.", "The level (+2/+1) is shallow: no deeper state of its electron was found by a search that began in PBEsol, and a hydrogen-like model with a calculated band mass of 0.11 free-electron masses binds it by roughly 0.067 eV. The level (+1/0) is shallow: no deeper state of its electron was found by a search that began in PBEsol, and a hydrogen-like model with a calculated band mass of 0.11 free-electron masses binds it by roughly 0.017 eV.", "At a charge of +2, it has 4 Se at 2.53 Å, where Cd had 4 Se at 2.64 Å.", "Where Hf has a partly filled d or f shell, its levels are less sure, since r²SCAN misplaces such a shell. No run was made at a negative charge, since the search stops where PBEsol shows no level of the defect's own for more electrons, so such a state isn't ruled out.", "With the Fermi level less than 0.61 eV above the valence-band top its energy is below zero, so it would form until it had pushed the Fermi level back.", "The functionals r²SCAN+rVV10, HSE06 and DD-RSH-CAM agree that this defect can turn positive (a donor level), and that it is stable at a charge of +2, +1 and 0. A level counts here however deep it is, and needn't dope the crystal. Further charges may be stable in each. Of the levels that can be compared, (+2/+1) differs most: r²SCAN+rVV10, HSE06 and DD-RSH-CAM make it shallow by the same hydrogen-like model, and differ by 1% of the gap. These results aren't independent: each hybrid starts from r²SCAN+rVV10's structures and spins and tries no other charge, and r²SCAN+rVV10 takes HSE06's band edges.", "Across a series of dopants on Cd's site in this crystal, r²SCAN+rVV10, HSE06 and DD-RSH-CAM agree on the trend of the levels that all three give as values. Among 6 dopants, 11 pairs of those levels have the same charges and lie at least 5% of the gap apart in some functional, and all three put 11 of these pairs in the same order. That leaves out any level that one of them doesn't settle, on which they may agree less. On whether a dopant can turn positive, negative, both or neither anywhere in the gap, they agree for 6 of the 6 whose stable charges all three give.", "The remaining notes are on the crystal's structure and ground state.", "At its size, the gap in r²SCAN+rVV10 is typically 20 to 40% too narrow, by our tests, and can be under half the real one."]}, "run_times": {"this_property": ["Our DFT code, r²SCAN single point, 2 runs (4 atoms): 6 s (108 k-points) and 7 s (486 k-points) on 4 vCPUs (AMD EPYC).", "Our DFT code, r²SCAN single point with band energies, 3 runs (4 atoms): from 5 s (108 k-points, bands at 3 k-points) to 8 s (108 k-points, bands at 64 k-points) on 4 vCPUs (AMD EPYC), summing to 20 s.", "Our DFT code, HSE06 single point (4 atoms, 196 k-points): 13 s on 16 vCPUs (AMD EPYC).", "Our DFT code, r²SCAN DFPT Γ-point phonons, permittivity and Born charges with their ground state (4 atoms, 245 k-points, 700-point k-mesh for the density and further k-points of its own for the field's response): 83 s on 4 vCPUs (AMD EPYC).", "pydefect, finite-size charge corrections, 8 runs: 1 to 3 s each on 4 vCPUs, summing to 18 s.", "Its runs, timed or not, include those on the perfect crystal, and any on an element, but not those behind its hull of competing phases."]}}